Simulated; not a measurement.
{"material": "amorphous Nb₇₂Ti₁₂Bi₉Zr₇ oxide", "family": "optical oxide films and glasses", "design": {"base": "Nb", "second": "Ti", "second_percent": 12, "third": "Bi", "third_percent": 9, "fourth": "Zr", "fourth_percent": 7}, "nominal_atomic_percent": {"Bi": 2.71, "Nb": 21.72, "O": 69.83, "Ti": 3.62, "Zr": 2.11}, "method": "One cell of this glass, which learned potentials quenched from the melt and DFT then relaxed. One cell's values scatter about the glass's. Springs kept the hot anions from pairing. So fast a quench leaves more disorder than a real glass has, and the composition may really crystallise or unmix. VASP then calculated the cells in r²SCAN+rVV10 at one k-point, without spin. A cell counts as relaxed if no force is over 0.15 eV/Å. A learned potential proposes how the ions follow a strain or a field, and directions in which it slides are pinned. That can leave one cell's modulus a fifth too high. The moduli are Voigt's averages, an upper bound. Neighbours are counted within 1.32 times the cation's usual distance to its three nearest anions, and their means are over the cations. The mean bond length averages each kind of bond's median. The formation energy is from the elements' crystals and molecules, whose runs had their own cutoff and k-meshes, with no correction. The electrons' responses are plain r²SCAN's. The spectrum is of independent electrons on a finer mesh, with the empty bands raised by HSE06's shift. Tauc's line is fitted where α is 30,000 to 200,000 per cm, and no gap is given where it ends well below the cells' lowest transitions. The index is at 633 nm, from ε∞ in a finite field, with that spectrum's dispersion.", "check_against_measurements": {"summary": "Against measurements on dense films and bulk glasses of oxides and oxynitrides, this method's mean error, and its root-mean-square error in a change, were: density 1% low and 5% (45 cases); Young's modulus 18% low and 21% (29 cases); index 1% high and 3% (34 cases); dielectric constant κ 3% low and 37% (76 cases); Tauc gap 13% low and 23% (31 cases, and 1 with no value). Over amorphous materials of all sorts, they were 1% high and 2% for 50 bond lengths, and 1% high and 13% for 53 coordination numbers. No formation energy or thermal conductivity was compared.", "properties": {"density": {"bar": "met", "least_change_taken_as_resolved": "12%"}, "Young's modulus": {"bar": "missed, with an error in a change of 21% (23% among films), against a bar of 11% and 64% for predicting no change", "least_change_taken_as_resolved": "26%"}, "refractive index": {"bar": "missed, with an error in a change of 4.1% among films, against a bar of 3.5% and 19% for predicting no change", "least_change_taken_as_resolved": "7%"}, "dielectric constant κ": {"bar": "missed, with an error in a change of 37% (45% among films), against a bar of 15% and 90% for predicting no change", "least_change_taken_as_resolved": "57%"}, "Tauc gap": {"bar": "missed, with an error in a change of 23%, against a bar of 9% and 39% for predicting no change", "least_change_taken_as_resolved": "26%"}, "mean bond length": {"bar": "missed, with an error in a change of 2.7% among films, against a bar of 2% and 22% for predicting no change", "least_change_taken_as_resolved": "4%"}, "mean coordination number": {"bar": "missed, with an error in a change of 13% (15% among films), against a bar of 10% and 69% for predicting no change", "least_change_taken_as_resolved": "17%"}}}, "atoms_in_the_cell": {"Bi": 2, "Nb": 22, "O": 70, "Ti": 4, "Zr": 2}, "density_g_per_cm3": 4.66, "youngs_modulus_gpa": 78.445, "mean_coordination": 5.733, "mean_bond_length_angstrom": 2.004, "formation_energy_ev_per_atom": -2.88, "bulk_modulus_gpa": 70.422, "shear_modulus_gpa": 29.842, "failures": [], "structure_from_the_learned_potential": {"cubic_cell_side_angstrom": 11.27, "positions_angstrom": {"Bi": [[4.197, 9.253, 9.953], [7.314, 5.334, 5.386]], "Nb": [[1.564, 0.622, 9.848], [8.919, 6.076, 10.141], [9.031, 8.811, 6.102], [6.436, 5.707, 1.48], [0.026, 0.203, 7.049], [0.987, 6.394, 3.504], [6.281, 0.803, 1.561], [7.203, 2.969, 8.289], [10.269, 8.988, 2.626], [0.431, 0.986, 3.824], [0.784, 7.148, 11.037], [3.955, 1.362, 7.683], [10.809, 6.273, 6.951], [2.715, 9.17, 2.816], [2.973, 6.985, 7.951], [2.997, 3.366, 4.956], [10.453, 9.751, 10.575], [4.167, 0.159, 4.211], [7.13, 10.513, 8.638], [4.279, 6.32, 4.552], [5.436, 5.554, 9.043], [8.161, 2.953, 0.362]], "O": [[6.518, 4.808, 7.618], [9.192, 9.643, 1.156], [10.137, 1.67, 4.492], [0.099, 8.658, 0.829], [4.106, 0.23, 6.061], [6.977, 7.543, 1.043], [9.671, 5.862, 8.437], [3.907, 2.142, 3.95], [10.907, 5.77, 10.823], [0.23, 8.451, 9.694], [2.526, 6.765, 10.354], [1.373, 2.528, 4.673], [10.773, 1.914, 7.067], [2.674, 10.758, 10.651], [4.875, 7.368, 8.597], [4.753, 4.59, 5.077], [3.637, 1.739, 9.597], [4.731, 5.88, 2.387], [0.201, 4.759, 3.119], [8.292, 3.153, 6.739], [0.949, 2.288, 10.587], [11.269, 10.907, 8.977], [7.714, 1.933, 2.01], [0.863, 8.544, 3.219], [9.899, 3.337, 1.334], [6.589, 1.703, 11.014], [2.462, 5.06, 4.201], [8.763, 6.835, 6.018], [4.546, 1.369, 1.119], [7.661, 1.051, 8.418], [8.754, 10.258, 9.856], [2.465, 11.127, 3.213], [3.293, 8.809, 1.19], [2.0, 0.617, 7.956], [9.141, 8.973, 4.223], [5.227, 10.876, 8.575], [1.585, 6.405, 1.449], [7.504, 5.601, 3.025], [9.133, 7.857, 10.644], [6.601, 10.333, 1.029], [5.615, 3.647, 9.633], [9.106, 4.14, 4.366], [8.256, 3.684, 9.728], [5.123, 6.03, 11.03], [0.362, 6.734, 5.191], [10.844, 10.706, 3.028], [0.971, 11.197, 5.465], [0.109, 0.003, 0.085], [3.411, 6.968, 6.154], [10.824, 4.495, 6.343], [10.272, 6.934, 2.693], [4.253, 9.525, 3.912], [7.486, 9.427, 7.144], [6.581, 9.147, 9.935], [3.142, 2.82, 6.774], [7.215, 6.332, 9.606], [3.469, 3.815, 0.322], [6.288, 3.916, 0.938], [8.425, 5.165, 0.634], [0.641, 1.751, 2.132], [3.678, 5.208, 8.435], [5.928, 7.019, 4.852], [9.715, 10.635, 6.501], [5.837, 0.404, 3.446], [10.526, 8.285, 7.028], [2.883, 7.338, 3.567], [1.129, 6.343, 7.898], [2.764, 8.781, 8.407], [9.289, 1.587, 11.037], [5.58, 2.172, 7.504]], "Ti": [[9.846, 3.089, 5.734], [7.6, 8.973, 0.205], [10.975, 1.88, 0.568], [4.69, 2.605, 10.958]], "Zr": [[3.395, 5.701, 0.725], [9.569, 4.978, 2.572]]}}, "structure_relaxed_by_dft": {"cubic_cell_side_angstrom": 11.212, "positions_angstrom": {"Bi": [[4.184, 9.145, 9.949], [7.372, 5.226, 5.259]], "Nb": [[1.66, 0.664, 9.883], [8.847, 6.032, 10.041], [9.014, 8.762, 6.047], [6.447, 5.64, 1.375], [0.29, 0.146, 6.987], [0.96, 6.308, 3.496], [6.177, 0.815, 1.588], [7.313, 3.025, 8.047], [10.24, 8.917, 2.577], [0.506, 0.959, 3.764], [0.728, 7.073, 10.836], [4.056, 1.301, 7.828], [10.764, 6.227, 6.918], [2.688, 9.043, 2.679], [2.965, 7.073, 7.776], [2.711, 3.303, 5.119], [10.457, 9.758, 10.498], [3.922, 0.064, 4.307], [7.149, 10.52, 8.623], [4.217, 6.124, 4.51], [5.358, 5.51, 9.019], [8.083, 2.763, 0.27]], "O": [[6.51, 4.785, 7.587], [9.182, 9.638, 1.141], [10.053, 1.482, 4.371], [0.182, 8.652, 0.759], [4.192, 0.23, 6.115], [7.03, 7.509, 1.094], [9.497, 5.811, 8.308], [3.271, 1.935, 4.012], [10.801, 5.652, 10.638], [0.209, 8.453, 9.559], [2.524, 6.841, 10.308], [0.883, 2.766, 4.854], [10.843, 1.79, 7.031], [2.668, 10.695, 10.75], [4.789, 7.391, 8.621], [4.553, 4.356, 4.978], [3.527, 1.807, 9.645], [4.892, 5.788, 2.494], [0.261, 4.705, 2.953], [8.461, 3.104, 6.634], [0.98, 2.35, 10.574], [0.082, 10.908, 8.953], [7.606, 1.913, 2.06], [0.926, 8.446, 3.222], [9.799, 3.24, 1.336], [6.645, 1.534, 10.973], [2.229, 5.105, 4.548], [8.72, 6.8, 5.872], [4.482, 1.549, 1.178], [7.657, 1.065, 8.345], [8.73, 10.235, 9.807], [2.43, 10.912, 2.889], [3.512, 8.437, 1.138], [2.149, 0.487, 7.977], [9.126, 8.932, 4.131], [5.217, 10.942, 8.593], [1.366, 6.414, 1.356], [7.522, 5.488, 2.995], [9.112, 7.81, 10.577], [6.534, 10.267, 1.116], [5.381, 3.74, 9.697], [9.262, 4.11, 4.323], [8.172, 3.65, 9.643], [5.087, 6.111, 11.07], [0.169, 6.762, 5.119], [10.911, 10.63, 2.994], [1.384, 0.113, 5.363], [0.174, 0.055, 0.13], [3.326, 7.107, 5.962], [10.903, 4.45, 6.422], [10.192, 6.908, 2.609], [3.947, 9.313, 4.053], [7.55, 9.508, 7.079], [6.538, 9.15, 9.917], [3.039, 2.718, 6.829], [7.118, 6.32, 9.56], [3.344, 4.147, 0.556], [6.13, 3.833, 0.879], [8.329, 5.082, 0.593], [0.784, 1.844, 2.153], [3.689, 5.269, 8.15], [5.845, 6.812, 4.926], [10.038, 10.456, 6.246], [5.506, 0.379, 3.453], [10.345, 8.198, 7.161], [2.907, 6.985, 3.187], [1.126, 6.407, 7.896], [2.756, 8.847, 8.295], [9.313, 1.522, 10.915], [5.591, 2.251, 7.488]], "Ti": [[10.161, 3.008, 5.527], [7.578, 8.952, 0.233], [10.984, 1.908, 0.608], [4.47, 2.936, 11.15]], "Zr": [[3.377, 6.161, 1.008], [9.524, 4.931, 2.472]]}}, "run_times": ["melt and quench on the learned potential PET-MAD-S 1.6 (with VASP's single points, to correct its pressure), 6 runs (96 to 100 atoms): 4,940 to 8,514 s each on 4 vCPUs (AMD EPYC, Intel Xeon).", "r²SCAN+rVV10 relaxation in VASP, 6 runs (96 to 100 atoms): 373 to 3,904 s each on 16 vCPUs (AMD EPYC, Intel Xeon).", "r²SCAN response to a field in VASP, 4 runs (96 to 100 atoms): 2,421 to 4,900 s each on 16 vCPUs (AMD EPYC, Intel Xeon).", "r²SCAN response to a field in VASP (again, by damped steps, as the Born charges had missed their sum rule), 3 runs (96 to 100 atoms): 5,346 to 8,415 s each on 16 vCPUs (AMD EPYC, Intel Xeon).", "r²SCAN+rVV10 force constants in VASP, 4 runs (96 to 100 atoms): 637 to 1,127 s each on 16 vCPUs (AMD EPYC, Intel Xeon).", "r²SCAN+rVV10 elastic constants in VASP, 6 runs (96 to 100 atoms): 1,340 to 1,850 s each on 16 vCPUs (AMD EPYC, Intel Xeon).", "HSE06 levels in VASP, 4 runs (96 to 100 atoms): 147 to 383 s each on 16 vCPUs (AMD EPYC, Intel Xeon).", "r²SCAN optical spectrum in VASP, 4 runs (96 to 100 atoms): 785 to 1,352 s each on 16 vCPUs (AMD EPYC, Intel Xeon)."]}